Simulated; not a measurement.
{"formula": "B4C", "space_group": "Cm", "property": "the gap, split-off energies, and Rashba and valley splittings of an insulator", "method": {"name": "a study of the band edges with spin–orbit coupling, starting from the crystal as relaxed in r²SCAN", "program": "dft", "settings": {"functional": "r2SCAN"}, "run_in": "r²SCAN with spin–orbit coupling", "as_run": ["The DFT code calculated the crystal again in r²SCAN with spin–orbit coupling, self-consistently and with no atom moved."], "in_general": "The DFT code finds the band edges self-consistently with spin–orbit coupling, on the ground state's structure. A Rashba or other linear coefficient is half the slope at which the spins' branches part, from where time reversal joins them. In r²SCAN, split-off energies lie typically 5% under the measurements in Carrier and Wei (arXiv:cond-mat/0403409). One giant Rashba splitting matches Sakano's photoemission (arXiv:1205.3005). The gaps are too narrow. The DFT code gives the levels and spins. Our own scripts take their differences and slopes, and take the crystal field out of a split-off energy by Hopfield's model.", "caveats": ["Real boron carbide has mostly B₁₁C icosahedra and C–B–C chains, and is rhombohedral because the C takes different places in different icosahedra. In this ordered monoclinic model it always takes the same."]}, "notes": ["The DFT code calculated the crystal again in r²SCAN with spin–orbit coupling, self-consistently and with no atom moved."], "values": {"band_gap_with_spin–orbit_coupling_in_r²SCAN_in_eV": 3.22, "split-off_energy_of_the_valence_edge_in_r²SCAN_in_eV": null, "spin_splitting_at_the_valence_edge_in_r²SCAN_in_meV": 0, "linear_coefficient_of_the_valence_edge's_spin_splitting_in_r²SCAN_in_eV_Å": 0.0, "share_of_Rashba's_pattern_in_the_valence_edge's_spins_in_r²SCAN_in_%": 0, "share_of_the_valence_edge's_spins_on_one_axis_in_r²SCAN_in_%": null, "overall_share_of_the_valence_edge's_spins_on_one_axis_in_r²SCAN_in_%": null, "split-off_energy_of_the_conduction_edge_in_r²SCAN_in_eV": null, "spin_splitting_at_the_conduction_edge_in_r²SCAN_in_meV": 0, "linear_coefficient_of_the_conduction_edge's_spin_splitting_in_r²SCAN_in_eV_Å": 0.0, "share_of_Rashba's_pattern_in_the_conduction_edge's_spins_in_r²SCAN_in_%": 0, "share_of_the_conduction_edge's_spins_on_one_axis_in_r²SCAN_in_%": null, "overall_share_of_the_conduction_edge's_spins_on_one_axis_in_r²SCAN_in_%": null, "valley_splitting_of_the_valence_edge_in_r²SCAN_in_meV": 0}, "structure": {"cell": {"a": 8.753, "b": 5.594, "c": 5.045, "beta": 118.8}, "sites": [["B", "2a", 0, 0, 0], ["B", "2a", 0.1852, 0, 0.6568], ["B", "2a", 0.3834, 0, 0.6312], ["B", "2a", 0.6939, 0, 0.8083], ["B", "4b", 0.0249, 0.1625, 0.324], ["B", "4b", 0.1327, 0.2568, 0.1185], ["B", "4b", 0.2509, 0.2543, 0.5141], ["B", "4b", 0.3566, 0.161, 0.304], ["C", "2a", 0.1965, 0, 0.9944], ["C", "2a", 0.5729, 0, 0.9232], ["C", "2a", 0.8177, 0, 0.701]], "relaxed_in": "r²SCAN", "starting_structure": "a calculated one from the Materials Project"}, "notes_on_the_results": {"notes": ["Band gap with the coupling: 3.22 eV, indirect, from the zone-boundary point k = (1, 0, 0) to the zone-boundary point k = (0, 0, 0.5), against 3.22 eV without it. Here k is in the reciprocal axes of the conventional cell.", "Without the coupling, neither edge is a threefold level that lies clear of the other bands, so no split-off energy is given.", "Spins at the valence edge: the band's two branches lie within 1 meV of each other. Near the zone-boundary point k = (1, 0, 0) they have no splitting that is linear in k, or one with a coefficient under 0.05 eV Å.", "Spins at the conduction edge: the band's two branches lie within 1 meV of each other. Near the zone-boundary point k = (0, 0, 0.5) they have no splitting that is linear in k, or one with a coefficient under 0.05 eV Å."]}, "run_times": {"this_calculation": ["r²SCAN+SOC single point with band energies (15 atoms, 80 k-points, with a search for the band edges over many further k-points): 48 s on 16 vCPUs (AMD EPYC)."]}}